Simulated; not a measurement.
{"formula": "Sc5AsTe5", "space_group": "C2/m", "property": "optical response and colour of a metal", "method": {"name": "r²SCAN+rVV10", "program": "dft", "known_error": "In our tests on 21 metals, its reflectance near 633 nm missed the measured one by 4 percentage points in the median, but by 19 to 28 in copper, TiN and AuAl₂, and in an earlier test by 38 in VN."}, "notes": ["The spectrum is that of independent particles, without local fields or spin–orbit coupling. The free electrons' damping isn't calculated, but taken as 0.1 eV. The transitions between bands are smeared by 0.1 eV, and their lifetimes, which would smooth peaks and dips, are left out.", "A reflectance is a flat surface's at normal incidence, and the colour is that of its mirror reflection in daylight. They and ε are means over polarisations. The film is free-standing and has that mean ε, and the sunlight is AM1.5G. The sphere is far smaller than the wavelength, and a value for a range is a mean over photon energy.", "The lowest plasmon is taken as the first energy at which ε₁ rises through zero with an ε₂ under 2, or under 5 if that zero is sharp. The strongest peak of energy loss can lie far higher."], "values": {"unscreened_plasma_energy_of_free_electrons_eV": 3.07, "least_unscreened_plasma_energy_over_polarisations_eV": 2.68, "polarisation_of_plasmon_and_onset": "in the direction in which the crystal conducts best", "lowest_plasmon_eV": 1.01, "interband_onset_eV": null, "width_of_clear_window_above_plasmon_eV": 0.0, "reflectance_percent": {"450 nm": 36, "550 nm": 35, "633 nm": 32, "650 nm": 32}, "permittivity_at_633_nm": {"ε1": 9.6, "ε2": 6.9}, "interband_ε2": {"0.5 eV": 5.9, "0.75 eV": 8.6, "1 eV": 5.8, "1.25 eV": 4.6, "1.5 eV": 4.2, "2 eV": 7.0, "3 eV": 10, "5 eV": 7.6}, "colour_CIELAB": {"L*": 65, "a*": -3, "b*": -3, "C*": 4}, "sunlight_absorbed_by_an_opaque_piece_percent": 65, "daylight_through_a_10_nm_film_percent": 43, "width_of_hyperbolic_range_eV": 0.0, "absorption_of_a_small_sphere_in_water_um2_per_um3": {"400 to 700 nm": 11, "700 to 1350 nm": 7.8}, "mean_interband_ε2_from_800_to_2500_nm": 6.1}, "structure": {"cell": {"a": 12.867, "b": 5.78, "c": 8.125, "beta": 108.64}, "sites": [["Sc", "2a", 0, 0, 0], ["Sc", "4i", 0.3434, 0, 0.1582], ["Sc", "4i", 0.3462, 0, 0.6857], ["As", "2b", 0, 0.5, 0], ["Te", "2d", 0, 0.5, 0.5], ["Te", "4i", 0.1644, 0, 0.8254], ["Te", "4i", 0.1709, 0, 0.3358]], "relaxed_in": "r²SCAN+rVV10", "starting_structure": "a calculated one from the Alexandria database"}, "ground_state": {"method": "r²SCAN+rVV10", "program": "dft", "energy_above_hull_meV_per_atom": 44, "magnetic_order": "none"}, "notes_on_the_results": {"notes": ["The free electrons' plasma energy is 3.07 eV (3.4 along b, 3.1 nearly perpendicular to the ab plane and 2.7 at 5° from a). The plasmon is given for light polarised in the direction in which the crystal conducts best. With the transitions between bands, the lowest plasmon lies at 1.01 eV, where that polarisation's ε₁ rises through zero and ε₂, with the free electrons' part, is 2.8. With such a loss a zero counts only if its width is under a fifth of its energy, and this one's width is 0.20 eV, which depends on the assumed damping.", "Up to 8 eV, the mean ε₂ of the transitions between bands has local peaks of 8.6 at 0.8 eV and 11 at 2.6 eV. For light polarised in the direction in which the crystal conducts best, the ε₂ of the transitions between bands is already over 1 at 0.3 eV, the lowest energy that is looked at, so no onset is given. It is over 1 at the plasmon, so no clear window, in which it would stay under 1, opens there.", "At 633 nm, depending on the polarisation, the reflectance runs from 30 to 34%, a contrast of 5 points by the unrounded values.", "Between 0.5 and 5 eV, a small sphere of it in water absorbs with its most prominent peak at 0.92 eV, where its cross-section for each volume is 15 μm² per μm³ and ε is −2.8 + 3.2i for the polarisation that absorbs most. By 5 eV that cross-section has risen further, to 52. The sphere's plasmon needs ε₁ near −3.5 and a small ε₂.", "From 0.54 eV to 1.12 eV, ε₁ is negative for one polarisation and positive for another, and that is the widest of several such stretches. But to count as hyperbolic it has to be larger in size than ε₂ in both, and no such range is 0.05 eV wide. Within that stretch it comes nearest at 0.80 eV, where ε is −7.3 + 3.9i along b and 5.2 + 13i nearly perpendicular to the bc plane."]}, "run_times": {"this_property": ["r²SCAN+rVV10 single point with independent-particle optics (11 atoms, 240 k-points, 104 empty bands): 25 min on 16 vCPUs (AMD EPYC)."]}}